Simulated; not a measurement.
{"material": "Pnma LaLuO₃(100) on Fm-3m VN(100)", "what": "A dielectric film's permittivity, and the inverse capacitance of its ideal interface, calculated in r²SCAN+rVV10", "check_against_measurements": "The interface capacitance from this method failed its check against measurements, so it is only an ideal, abrupt interface's and shouldn't be taken for a real device's. On six measured capacitors it did worse than guessing, being about 60 m²/F too low for two of amorphous Al₂O₃, for which sapphire stood in, and from 7 too low to 9 too high for the others. The permittivities were far better than guessing, but also missed the bars that were set beforehand: the static one through a few crystals with soft modes, and the electronic one narrowly.", "cell": {"method": "Both lattices are from r²SCAN+rVV10 in VASP, and the electrode is strained to fit the film. This is the pair's smallest fit, whose faces needn't be those that would grow. The learned potential PET-MAD, with D3's dispersion, relaxed 32 placings and chose the endings and how the two lie. r²SCAN+rVV10 in our DFT code then relaxed the stack to 0.01 eV/Å, within any symmetry that it nearly had, and with the electrode's last 3 Å held where that potential left it. The DFT runs have no spin. It wasn't searched for unstable modes, and nothing tests whether the two would react.", "film": {"bulk_lattice_lengths_A": [5.956, 8.295, 5.778], "atoms": 90, "thickness_between_outer_atoms_A": 25.8, "plane_at_the_interface_before_relaxing": "2 O"}, "electrode": {"bulk_lattice_lengths_A": [4.099, 4.099, 4.099], "atoms": 60, "thickness_between_outer_atoms_A": 8.7, "plane_at_the_interface_before_relaxing": "6 V and 6 N", "strain_in_the_plane": "−0.3% and −4.6%"}, "shortest_distance_across": "1.97 Å, from the electrode's V to the film's O"}, "definitions": "The permittivity is along the film's normal. For a film of thickness t, 1/C per area is t/(ε ε₀) plus this one interface's inverse capacitance, and a capacitor's other interface adds its own. t counts from where the film would begin if all its atoms had the density of its middle, and each Å by which that plane is moved into the film adds 11.29/ε m²/F. A negative value only means that the film acts thinner than t. The added oxide thickness is the same quantity in Å of SiO₂. The electrode's imperfect screening is included. A small part of that, the Fermi level's rise within its bands, was worked out from its levels outside the program. Here t counts from 1.11 Å above the electrode's highest atom. Our DFT code's own output counts t from the input's dielectric_boundary, midway between the two sides, and lacks that small part, so it prints another value.", "with_relaxed_ions": {"method": "r²SCAN+rVV10, on 5×3 k-points with 0.15 eV of Gaussian smearing. A charged sheet over the film draws in 3×10¹² electrons per cm², and the values come from a straight line through the potential's change in the film. The ions relax in its field, at 0 K, with the film free along its normal and in shear but clamped in its plane. Constant forces cancel those that the first relaxation left.", "program": "Our DFT code (PAW, 500 eV)", "known_error": "The permittivity was a median of 4% from measurements at room temperature, on 39 crystals, but four of the five measured above 30 came out 18 to 110% too high. The inverse capacitance failed its check, and in trials on about 40 stacks a thicker film, a tighter relaxation or an electrode's finer k-mesh moved it by up to 0.8 m²/F, but for one that then fell into another structure.", "warnings": ["Some of these results are doubtful; see the notes after them."], "errors_from_the_lines_bend_and_any_leak_alone": {"permittivity": 0.6, "inverse_capacitance_m2_per_F": 0.2}, "static_permittivity": 25.5, "inverse_interface_capacitance_m2_per_F": -0.1, "added_oxide_thickness_A": 0.0, "notes_on_the_results": {"warnings": ["The gate stack's results may be inaccurate because the permittivity varies by 2.5% near the middle of the film. Use a thicker film of one material."]}}, "with_frozen_ions": {"method": "r²SCAN+rVV10, on 5×3 k-points with 0.15 eV of Gaussian smearing. A charged sheet over the film draws in 3×10¹² electrons per cm², and the values come from a straight line through the potential's change in the film. The ions are frozen.", "program": "Our DFT code (PAW, 500 eV)", "known_error": "The permittivity was 5% too high on average, against 36 measured crystals. This inverse capacitance wasn't compared with measurements. A k-mesh twice as fine moved it by up to 0.3 m²/F on ten electrodes. VASP repeated it within 0.5 on five of the six stacks that had a value in both codes.", "errors_from_the_lines_bend_and_any_leak_alone": {"permittivity": 0.001, "inverse_capacitance_m2_per_F": 0.009}, "electronic_permittivity": 4.44, "inverse_interface_capacitance_m2_per_F": 0.6, "added_oxide_thickness_A": 0.2}, "bulk_crystal": {"method": "The dielectric response of the film's bulk crystal in r²SCAN+rVV10, along the film's normal, at 0 K and in a fixed cell", "program": "our DFT code", "known_error": "Against measurements, the electronic value was 5% too high on average (41 crystals). The static one was a median of 5% off (43), but up to 60% too high where a mode is soft, and over three times too high in rutile.", "warnings": ["Some of these results are doubtful; see the notes after them."], "pressure_at_this_lattice_GPa": 2.5, "static_permittivity": 25.0, "electronic_permittivity": 4.44, "notes_on_the_results": {"warnings": ["The static dielectric tensor may be off by 0.1% because a polar mode is soft. Rerun with .accuracy('high') and without any SCF tolerance, then compare the two tensors."]}}, "structure": {"about": "As relaxed above. The first 90 atoms are the film's.", "cell_in_the_plane_A": [[5.778, 0.0], [0.0, 8.295]], "symbols": "O O La O Lu Lu O La O O O O La O Lu Lu O La O O O O La O Lu Lu O La O O O O La O Lu Lu O La O O O O La O Lu Lu O La O O O O La O Lu Lu O La O O O O La O Lu Lu O La O O O O La O Lu Lu O La O O O O La O Lu Lu O La O O V N V N V N V N V N V N V N V N V N V N V N V N V N V N V N V N V N V N V N V N V N V N V N V N V N V N V N V N V N V N", "positions_A": "3.69 4.01 42.22; 3.69 0.14 42.22; 2.96 6.23 41.57; 0.61 2.08 41.74; 5.63 0.11 41.33; 5.63 4.05 41.33; 5.27 6.23 41.23; 2.85 2.08 41.23; 1.66 4.69 40.19; 1.66 7.76 40.19; 4.71 3.67 39.51; 4.71 0.49 39.51; 0.13 6.23 38.73; 2.18 2.08 38.74; 2.87 0.02 38.42; 2.87 4.14 38.42; 3.56 6.23 38.22; 5.70 2.08 38.04; 1.14 4.68 37.19; 1.14 7.77 37.19; 4.00 3.64 36.57; 4.00 0.52 36.57; 2.79 6.23 35.73; 0.69 2.08 35.68; -0.01 -0.01 35.38; -0.01 4.16 35.38; 5.06 6.23 35.09; 2.97 2.08 35.08; 1.76 4.69 34.21; 1.76 7.77 34.21; 4.65 3.63 33.56; 4.65 0.53 33.56; 0.08 6.23 32.68; 2.19 2.08 32.69; 2.88 0.00 32.38; 2.88 4.16 32.38; 3.58 6.23 32.07; 5.69 2.08 32.07; 1.11 4.67 31.20; 1.11 7.78 31.20; 4.00 3.63 30.55; 4.00 0.53 30.55; 2.80 6.23 29.68; 0.69 2.08 29.67; -0.01 0.01 29.37; -0.01 4.15 29.37; 5.08 6.23 29.07; 2.97 2.08 29.06; 1.77 4.67 28.19; 1.77 7.78 28.19; 4.65 3.63 27.54; 4.65 0.53 27.54; 0.08 6.23 26.67; 2.19 2.08 26.66; 2.88 0.00 26.36; 2.88 4.15 26.36; 3.58 6.23 26.06; 5.69 2.08 26.06; 1.11 4.67 25.19; 1.11 7.78 25.19; 4.00 3.63 24.54; 4.00 0.53 24.54; 2.80 6.23 23.65; 0.69 2.08 23.66; -0.01 0.01 23.36; -0.01 4.15 23.36; 5.09 6.23 23.04; 2.97 2.08 23.06; 1.77 4.66 22.18; 1.77 7.79 22.18; 4.64 3.63 21.54; 4.64 0.53 21.54; 0.06 6.23 20.65; 2.20 2.08 20.63; 2.88 0.02 20.36; 2.88 4.14 20.36; 3.54 6.23 20.11; 5.68 2.08 20.04; 1.07 4.60 19.21; 1.07 7.86 19.21; 4.03 3.62 18.51; 4.03 0.54 18.51; 2.89 6.23 17.70; 0.63 2.08 17.66; 0.06 8.25 17.36; 0.06 4.21 17.36; 5.13 6.23 17.31; 2.86 2.08 17.12; 1.98 4.52 16.46; 1.98 7.93 16.46; 1.75 4.84 6.27; 3.19 3.46 6.00; 3.19 3.46 8.08; 1.75 4.84 8.23; 1.79 4.77 10.40; 3.23 3.49 10.21; 3.17 3.33 12.27; 1.78 4.82 12.42; 1.66 4.73 14.52; 3.18 3.40 14.41; 1.75 2.08 6.27; 3.19 0.70 6.00; 3.19 0.70 8.08; 1.75 2.08 8.23; 1.79 2.08 10.36; 3.23 0.67 10.21; 3.17 0.83 12.27; 1.64 2.08 12.35; 1.61 2.08 14.22; 3.18 0.76 14.41; 1.75 7.61 6.27; 3.19 6.23 6.00; 3.19 6.23 8.08; 1.75 7.61 8.23; 1.79 7.69 10.40; 3.12 6.23 10.18; 3.13 6.23 12.22; 1.78 7.63 12.42; 1.66 7.72 14.52; 3.19 6.23 14.43; 4.63 4.84 6.27; 0.30 3.46 6.00; 0.30 3.46 8.08; 4.64 4.84 8.23; 4.63 4.99 10.38; 0.29 3.47 10.32; 0.30 3.56 12.54; 4.59 4.84 12.36; 4.64 4.90 14.25; 0.20 3.46 14.73; 4.63 2.08 6.27; 0.30 0.70 6.00; 0.30 0.70 8.08; 4.64 2.08 8.23; 4.57 2.08 10.37; 0.29 0.69 10.32; 0.30 0.60 12.54; 4.71 2.08 12.37; 4.72 2.08 14.28; 0.20 0.70 14.73; 4.63 7.61 6.27; 0.30 6.23 6.00; 0.30 6.23 8.08; 4.64 7.61 8.23; 4.63 7.46 10.38; 0.38 6.23 10.29; 0.34 6.23 12.44; 4.59 7.61 12.36; 4.64 7.55 14.25; 0.32 6.23 14.57"}, "run_times": ["structure search with the learned potential PET-MAD and D3 (150 atoms): 426 s on 16 vCPUs (AMD EPYC).", "r²SCAN+rVV10 relaxation of the stack in our DFT code (150 atoms): 896 s on 16 vCPUs (AMD EPYC).", "r²SCAN+rVV10 gating of the stack with frozen ions in our DFT code (150 atoms): 858 s on 16 vCPUs (AMD EPYC).", "r²SCAN+rVV10 gating of the stack with relaxed ions in our DFT code (150 atoms): 2,469 s on 32 vCPUs (AMD EPYC).", "r²SCAN+rVV10 dielectric response of the bulk crystal in our DFT code (20 atoms): 229 s on 16 vCPUs (AMD EPYC)."]}